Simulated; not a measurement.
{"formula": "Zr3Ni2RhAl3", "space_group": "P-62m", "property": "Bader charges", "method": {"name": "r²SCAN, with Bader's analysis of the density", "program": "our DFT code", "known_error": "In our tests on over 100 crystals, our DFT code's and VASP's mean charges of an element differed by 0.01 e in the median, and by about 0.3 e at most, in perchlorates, where our DFT code's match a calculation with all the electrons."}, "notes": ["A Bader charge is not an oxidation state: in a salt it's usually smaller, and in an alloy it also counts how the atoms share the space.", "Our own script averages the atoms' charges, and gives any maximum of the density on a bond between two like atoms of a non-metal or metalloid to those atoms.", "Electrons between the atoms, as in an electride, count as an atom's unless the density has a maximum there."], "structure": {"cell": {"a": 6.872, "c": 3.602}, "sites": [["Zr", "3f", 0.4144, 0, 0], ["Ni", "2d", "1/3", "2/3", 0.5], ["Rh", "1a", 0, 0, 0], ["Al", "3g", 0.7445, 0, 0.5]], "relaxed_in": "r²SCAN", "starting_structure": "a calculated one from the Open Quantum Materials Database"}, "values": {"mean_charges_e": {"Zr": 1.52, "Ni": -2.22, "Rh": -3.44, "Al": 1.1}, "mean_basin_volumes_Å3": {"Zr": 14.5, "Ni": 22.0, "Rh": 29.0, "Al": 10.3}}, "ground_state": {"method": "r²SCAN", "program": "our DFT code", "energy_above_hull_meV_per_atom": 24, "magnetic_order": "none"}, "run_times": {"this_property": ["Our DFT code, r²SCAN single point with Bader charges (9 atoms, 686 k-points): 32 s on 4 vCPUs (AMD EPYC)."]}}